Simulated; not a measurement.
{"formula": "CH3O3PSn", "space_group": "P2_1/c", "property": "one free layer's structure and bands, and the energy to peel it off the crystal", "method": {"name": "r²SCAN+rVV10, with HSE06 for the gap that is marked so", "program": "dft", "known_error": "In our tests its exfoliation energies lay within the wide scatter of measurements for three crystals and 35% under the one measurement for a fourth, the gaps of 11 monolayers were on average a fifth narrower than tunnelling spectra give on a substrate (which itself narrows them), and the ionisation energies of three dichalcogenides were within 0.15 eV of the usual values on a substrate, so that with the narrow gaps their affinities came out 0.4 to 0.6 eV too large, while wide-gap BN's ionisation energy was 1.5 eV too small. Those tests were all without HSE06."}, "notes": ["Here k is in the reciprocal vectors of the layer's cell.", "The layer's other figures leave out spin–orbit coupling.", "The shortest contact between the crystal's layers is H–O.", "The layer was relaxed with about 14 Å of vacuum between its images, keeping its symmetry, and wasn't tested for distortions or unstable vibrations. Its cell is converged to about 0.3% by its stress, with any steps made between relaxations in fixed cells.", "The space group and the ground state are the bulk crystal's, as are the sizes of the errors in the later notes, though their warnings about the method hold for the layer too.", "The remaining notes are on the crystal's structure and ground state.", "The gap in r²SCAN+rVV10 is typically 20 to 30% too narrow, by our tests."], "caution": "Some of these results are doubtful; see the notes after them.", "values": {"exfoliation_energy_meV_per_Å2": 12.7, "exfoliation_energy_meV_per_atom": 21, "layer_band_gap_eV": 4.23, "layer_gap_is_direct": true, "layer_valence_top_at": "k = (0.5, 0)", "layer_conduction_bottom_at": "k = (0.5, 0)", "layer_band_gap_hse06_eV": 4.94, "layer_band_gap_with_spin_orbit_eV": 4.21, "layer_ionisation_energy_eV": 5.82, "layer_electron_affinity_eV": 1.59, "layer_magnetic_order": "none", "layer_thickness_between_outermost_nuclei_Å": 6.68, "layer_strain_when_freed_percent": {"least": -0.3, "greatest": 0.0}, "layer_spacing_in_the_crystal_Å": 7.54, "shortest_contact_between_layers_Å": 2.46}, "structure": {"free_layer": {"layer_group_in_its_standard_setting": "p11a", "cell": {"a": 4.555, "b": 6.524, "gamma": 100.08}, "columns": ["element", "x", "y", "height_Å"], "atoms": [["Sn", 0.9308, 0.2259, -1.31], ["Sn", 0.9308, 0.7259, 1.31], ["H", 0.6439, 0.8007, -3.34], ["H", 0.2979, 0.625, -3.288], ["H", 0.6, 0.5832, -2.248], ["H", 0.6, 0.0832, 2.248], ["H", 0.2979, 0.125, 3.288], ["H", 0.6439, 0.3007, 3.34], ["C", 0.4869, 0.7006, -2.695], ["C", 0.4869, 0.2006, 2.695], ["P", 0.3633, 0.8537, -1.397], ["P", 0.3633, 0.3537, 1.397], ["O", 0.2146, 0.0201, -2.067], ["O", 0.64, 0.9543, -0.581], ["O", 0.1509, 0.7034, -0.511], ["O", 0.1509, 0.2034, 0.511], ["O", 0.64, 0.4543, 0.581], ["O", 0.2146, 0.5201, 2.067]], "relaxed_in": "r²SCAN+rVV10"}, "bulk_crystal": {"cell": {"a": 4.56, "b": 15.077, "c": 6.539, "beta": 100.24}, "sites": [["Sn", "4e", 0.0681, 0.1617, 0.2743], ["H", "4e", 0.2978, 0.5372, 0.6154], ["H", "4e", 0.366, 0.0276, 0.7013], ["H", "4e", 0.3891, 0.1047, 0.9106], ["C", "4e", 0.4882, 0.5738, 0.6996], ["P", "4e", 0.3633, 0.6581, 0.8548], ["O", "4e", 0.151, 0.7176, 0.7063], ["O", "4e", 0.2125, 0.6123, 0.0179], ["O", "4e", 0.3613, 0.212, 0.5409]], "relaxed_in": "r²SCAN+rVV10", "starting_structure": "a measured one from the Crystallography Open Database"}}, "ground_state": {"method": "r²SCAN+rVV10", "program": "dft", "energy_above_hull_meV_per_atom": 0, "magnetic_order": "none"}, "notes_on_the_results": {"notes": ["Where the edges lie is less sure than the gap, since other valleys may come close.", "In HSE06, by the DFT code, at the same positions and without spin–orbit coupling, the layer's gap is 4.94 eV, direct or nearly so. The crystal's gap in HSE06 is 4.90 eV.", "In the DFT code's r²SCAN+rVV10, the layer's gap is 4.21 eV with spin–orbit coupling and 4.22 eV without."]}, "run_times": {"this_property": ["r²SCAN+rVV10 single point, 11 runs: from 17 s (18 atoms, 12 k-points, cell with vacuum) to 39 s (36 atoms, 40 k-points) on 4 vCPUs, summing to 5.0 min.", "r²SCAN+rVV10 relaxation in a fixed cell, 2 runs (18 atoms, 20 k-points, cell with vacuum): 23 s (6 steps) and 60 s (5 steps) on 4 vCPUs.", "r²SCAN+rVV10 relaxation in a fixed cell (18 atoms, 20 k-points, cell with vacuum, 7 steps): 4 s on one H100 GPU.", "r²SCAN+rVV10 relaxation in a fixed cell, 4 runs: from 8 s (18 atoms, 20 k-points, cell with vacuum, 5 steps) to 25 s (36 atoms, 40 k-points, 8 steps) on 16 vCPUs (AMD EPYC), summing to 60 s.", "r²SCAN+rVV10 single point with band energies, 4 runs (18 atoms, 20 k-points, cell with vacuum): from 12 s (bands at 10 k-points) to 25 s (bands at 65 k-points) on 16 vCPUs (AMD EPYC), summing to 74 s.", "HSE06 single point with band energies (18 atoms, 12 k-points, bands at 1 k-point, cell with vacuum): 24 s on 32 vCPUs (AMD EPYC).", "HSE06 single point with band energies (36 atoms, 12 k-points, bands at 2 k-points): 28 s on 16 vCPUs (AMD EPYC).", "r²SCAN+rVV10+SOC single point with band energies (18 atoms, 12 k-points, bands at 13 k-points, cell with vacuum): 43 s on 16 vCPUs (AMD EPYC).", "Together these used 93 vCPU-minutes and 4 s of an H100."]}}